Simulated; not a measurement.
{"formula": "Rb3Pr3ZrS8", "space_group": "R-3m", "property": "band gap", "method": {"name": "HSE06, without phonons or spin–orbit coupling", "program": "our DFT code", "known_error": "In our tests on six semiconductors with 4f electrons in the core, HSE06's gap was narrower than the measured one, mostly an edge of absorption, by 0.35 eV on average and by up to 0.6."}, "notes": ["Real 4f levels can lie within the gap, and absorb light below it.", "The remaining notes are on the crystal's structure and ground state.", "Pr is calculated as trivalent, with its 4f electrons held in the core, so their moment and levels are left out. Its PAW file is pslibrary's, regenerated with an added f projector that was set by agreement with VASP."], "values": {"band_gap_eV": 2.71, "gap_type": "direct", "valence_top_at": "Γ", "conduction_bottom_at": "Γ", "least_direct_gap_eV": 2.71}, "structure": {"cell": {"a": 8.217, "c": 23.239}, "sites": [["Rb", "9d", 0.5, 0, 0.5], ["Pr", "9e", 0.5, 0, 0], ["Zr", "3a", 0, 0, 0], ["S", "6c", 0, 0, 0.2659], ["S", "18h", 0.1527, 0.8473, 0.0627]], "relaxed_in": "r²SCAN+rVV10", "starting_structure": "a calculated one from the Alexandria database"}, "ground_state": {"method": "r²SCAN+rVV10", "program": "our DFT code", "energy_above_hull_meV_per_atom": 30, "band_gap_eV": 2.13, "magnetic_order_without_4f_moments": "none"}, "run_times": {"this_property": ["Our DFT code, HSE06 single point with band energies (15 atoms, 25 k-points, bands at 3 k-points): 2.2 min on 16 vCPUs (Intel Xeon)."]}}